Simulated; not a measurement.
{"formula": "Ni3S2", "space_group": "P-42_1m", "property": "a calculation that gave no result", "of": {"calculation": "magnetocrystalline anisotropy", "settings": {"functional": "r2SCAN", "self-consistent": false}}, "method": {"name": "magnetocrystalline anisotropy, for the crystal as relaxed in r²SCAN", "program": "dft"}, "caution": "The crystal's structure or ground state is in some doubt; see the notes after the results.", "structure": {"cell": {"a": 5.998, "c": 3.707}, "sites": [["Ni", "2a", 0, 0, 0], ["Ni", "4e", 0.1445, 0.6445, 0.2509], ["S", "4e", 0.2837, 0.7837, 0.753]], "relaxed_in": "r²SCAN", "starting_structure": "a calculated one from the Open Quantum Materials Database"}, "ground_state": {"method": "r²SCAN", "program": "dft", "energy_above_hull_meV_per_atom": 40, "magnetic_order": "ferromagnetic", "kind_of_order_is_decided_in_this_method": false}, "notes_on_the_results": {"notes": ["The anisotropy is not settled, since in r²SCAN the moments shrink to 0.00 μB or less, from 0.19 in the ground state.", "The remaining notes are on the crystal's structure and ground state.", "The crystal lies 40 meV per atom above another structure of this formula, a measured one (COD 9000564) in space group R32.", "The magnetic order is undecided, since the lowest states are too close to rank with confidence. DFT often gives a metal weak moments that the real one lacks, so this one's may not be real."]}, "run_times": {"this_calculation": ["r²SCAN single point with force-theorem magnetic anisotropy, 2 runs (10 atoms, 432 k-points, spin-polarised): 3.9 to 4.9 min each on 16 vCPUs (Intel Xeon)."]}}